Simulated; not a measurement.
{"formula": "SiC", "space_group": "F-43m", "property": "a dopant's or impurity's charge states, levels and formation energy", "of": {"defect": "In on C's site"}, "series": ["Guests on C's site in SiC (F-43m)", "In on C's site in different crystals"], "results": {"r²SCAN": {"method": {"name": "r²SCAN supercell at one k-point, searched from several starting structures in PBEsol, corrected for its size, and set against HSE06's band edges, with the energies of the states that are stable or nearly so from a larger supercell of 144 atoms", "program": "VASP 6.6.1 for the supercells and the alignment of the band edges, and our DFT code for the host's permittivities, gap in HSE06 and competing phases, with our own scripts for the search, the relaxations and the size correction", "known_error": "As it's run here, 23 levels of single acceptors were 0.20 eV from measured ones on average, or 48% of their mean depth, and mostly too deep. It gave no value for 1 more, which may be the harder ones. The tests of the method as it's run here weren't blind: the calculation, and our rules for which values count, were refined after results on those cases had been seen, though nothing was fitted to them. With earlier builds and no larger supercell, a blind test missed our pass mark on 15 acceptors, whose depths were 0.20 eV from measured ones on average (75% of the mean depth), and mostly too large. Formation energies were checked only for 8 interstitial 3d metals in Si, and were 0.43 eV (16%) from measured ones on average, and mostly too low.", "formation_energies": "They are VASP's, all lowered by 0.03 eV, which is our DFT code's difference from it on single points at a charge of +2, each with its own elements. That is because VASP's PAW files here are lighter."}, "values": {"host_band_gap_in_HSE06_eV": 2.23, "stable_charges": [4, 3, 2, 1, 0, -1], "transition_levels": [{"charges": "+4/+3", "above_valence_band_eV": 0.23, "below_conduction_band_eV": 2.0}, {"charges": "+3/+2", "above_valence_band_eV": 0.56, "below_conduction_band_eV": 1.67}, {"charges": "+2/+1", "above_valence_band_eV": 1.32, "below_conduction_band_eV": 0.91}, {"charges": "+1/0", "above_valence_band_eV": 1.75, "below_conduction_band_eV": 0.48}, {"charges": "0/-1", "above_valence_band_eV": 2.19, "below_conduction_band_eV": 0.03}], "formation_energy_with_fermi_level_at_valence_band_top_eV": {"+5": 5.46, "+4": 5.39, "+3": 5.62, "+2": 6.18, "+1": 7.5, "0": 9.24, "-1": 11.44}, "formation_energy_with_fermi_level_in_mid_gap_eV": 8.4, "growth_for_these_energies": {"favours_the_defect": "most", "chemical_potentials_from_elements_at_0_K_eV": {"In": 0.0, "C": -0.59}, "in_equilibrium_with": ["elemental In", "elemental Si"]}, "unpaired_electrons": {"+4": 1, "+3": null, "+2": null, "+1": null, "0": 1, "-1": 0}}, "bader_charges": {"method": "Bader's partition of r²SCAN's density in our DFT code, on VASP's structures and spins, in units of e. They are usually much smaller than formal charges.", "by_the_cell's_charge": {"+4": {"guest": 0.32, "atom_that_it_replaces": -2.89, "nearest_neighbours": [{"element": "Si", "count": 4, "mean_charge": 2.57, "in_the_perfect_crystal": 2.89}]}, "+3": {"guest": 0.07, "atom_that_it_replaces": -2.89, "nearest_neighbours": [{"element": "Si", "count": 4, "mean_charge": 2.5, "in_the_perfect_crystal": 2.89}]}, "+2": {"guest": -0.13, "atom_that_it_replaces": -2.89, "nearest_neighbours": [{"element": "Si", "count": 4, "mean_charge": 2.44, "in_the_perfect_crystal": 2.89}]}, "+1": {"guest": -0.29, "atom_that_it_replaces": -2.89, "nearest_neighbours": [{"element": "Si", "count": 4, "mean_charge": 2.35, "in_the_perfect_crystal": 2.89}]}, "0": {"guest": -0.43, "atom_that_it_replaces": -2.89, "nearest_neighbours": [{"element": "Si", "count": 4, "mean_charge": 2.27, "in_the_perfect_crystal": 2.89}]}, "−1": {"guest": -0.58, "atom_that_it_replaces": -2.89, "nearest_neighbours": [{"element": "Si", "count": 4, "mean_charge": 2.18, "in_the_perfect_crystal": 2.89}]}}}, "second_code": {"method": "Our DFT code repeated the stable states in r²SCAN as single points on VASP's structures and spins, with its own PAW files and its own energies of the elements. It then searched each for a lower electronic state, with the spin free and the atoms held. The structures, the band edges, any change in a larger supercell and any hydrogen-like estimate are taken from the first calculation, so those aren't checked.", "levels_above_valence_band": {"(+4/+3)": {"VASP_eV": 0.23, "dft_eV": 0.26, "difference_as_percent_of_the_gap": 1.7}, "(+3/+2)": {"VASP_eV": 0.56, "dft_eV": 0.59, "difference_as_percent_of_the_gap": 1.4}, "(+2/+1)": {"VASP_eV": 1.32, "dft_eV": 1.33, "difference_as_percent_of_the_gap": 0.6}, "(+1/0)": {"VASP_eV": 1.75, "dft_eV": 1.75, "difference_as_percent_of_the_gap": 0.0}, "(0/−1)": {"VASP_eV": 2.19, "dft_eV": 2.18, "difference_as_percent_of_the_gap": -0.4}}, "formation_energy_from_the_elements_in_mid_gap": {"VASP_eV": 9.03, "dft_eV": 8.99, "difference_as_percent": -0.4}, "search_by_charge": {"+4": "It found no state more than 0.05 eV lower.", "+3": "It found no state more than 0.05 eV lower.", "+2": "It found no state more than 0.05 eV lower.", "+1": "It found no state more than 0.05 eV lower.", "0": "It found no state more than 0.05 eV lower.", "−1": "It found no state more than 0.05 eV lower."}}, "g0w0": {"method": "Our DFT code ran G₀W₀ from r²SCAN, without spin–orbit coupling, on the host's own cell, with a k-mesh of 6×6×6, and on the defect's closed shells, with the supercell's 72 sites and one k-point. A closed shell's quasiparticle gives the level with the atoms held, and our own code corrects that for the cell's size, taking its charge as a point. VASP's energy of the relaxation that follows is added where an electron leaves, and subtracted where one arrives. A level that takes several electrons at once is the mean of its steps. These levels weren't converged in the cell's size or checked against measurements, and a d or f level can depend strongly on the functional from which G₀W₀ starts.", "host's_gap_eV": 2.59, "levels": {"(0/−1)": {"r²SCAN's_level_as_percent_of_HSE06's_gap": 98, "G₀W₀'s_level_above_its_valence_band_eV": 2.28, "as_percent_of_its_gap": 88, "steps": [{"from_charge": -1, "to_charge": 0, "G₀W₀'s_level_with_the_atoms_held_eV": 2.04, "r²SCAN's_relaxation_energy_eV": 0.32, "change_in_a_larger_supercell_eV": -0.08}]}}}}, "HSE06": {"method": {"name": "HSE06 supercell at one k-point, with the atoms relaxed from where r²SCAN left them after a search in PBEsol, and corrected for its size, with r²SCAN's changes of energy in a larger supercell of 144 atoms", "program": "Our DFT code, after the semilocal runs in VASP 6.6.1, with our own scripts for the search, the relaxations and the size correction", "known_error": "As it's run here, 22 levels of single acceptors were 0.12 eV from measured ones on average, or 29% of their mean depth. It gave no value for 2 more, which may be the harder ones. The tests of the method as it's run here weren't blind: the calculation, and our rules for which values count, were refined after results on those cases had been seen, though nothing was fitted to them."}, "values": {"host_band_gap_eV": 2.23, "stable_charges": [4, 3, 2, 1, 0, -1], "transition_levels": [{"charges": "+4/+3", "above_valence_band_eV": 0.12, "below_conduction_band_eV": 2.11}, {"charges": "+3/+2", "above_valence_band_eV": 0.46, "below_conduction_band_eV": 1.76}, {"charges": "+2/+1", "above_valence_band_eV": 1.2, "below_conduction_band_eV": 1.03}, {"charges": "+1/0", "above_valence_band_eV": 1.59, "below_conduction_band_eV": 0.64}, {"charges": "0/-1", "above_valence_band_eV": 2.02, "below_conduction_band_eV": 0.21}], "capture_of_a_carrier": {"charge_before": -1, "captures": "hole", "zero_phonon_line_eV": 2.02, "relaxation_energy_eV": 0.32, "mean_phonon_energy_meV": 75, "huang_rhys_factor": 4.2, "classical_barrier_to_nonradiative_capture_eV": 2.26, "emission_peak_if_radiative_eV": 1.7, "emission_width_at_300_K_eV": 0.39}}}, "DD-RSH-CAM": {"method": {"name": "DD-RSH-CAM supercell at one k-point, with the atoms relaxed from where r²SCAN left them after a search in PBEsol, and corrected for its size, with r²SCAN's changes of energy in a larger supercell of 144 atoms", "program": "Our DFT code, after the semilocal runs in VASP 6.6.1, with our own scripts for the search, the relaxations and the size correction", "known_error": "As it's run here, 20 levels of single acceptors were 0.53 eV from measured ones on average, or 122% of their mean depth, and mostly too deep. We count that as a miss. It gave no value for 4 more, which may be the harder ones. The tests of the method as it's run here weren't blind: the calculation, and our rules for which values count, were refined after results on those cases had been seen, though nothing was fitted to them."}, "values": {"host_band_gap_eV": 2.44, "stable_charges": [5, 4, 3, 2, 1, 0, -1], "further_charges_may_be_stable": true, "transition_levels": [{"charges": "+5/+4", "above_valence_band_eV": 0.06, "below_conduction_band_eV": 2.38}, {"charges": "+4/+3", "above_valence_band_eV": 0.32, "below_conduction_band_eV": 2.12}, {"charges": "+3/+2", "above_valence_band_eV": 0.64, "below_conduction_band_eV": 1.8}, {"charges": "+2/+1", "above_valence_band_eV": 1.36, "below_conduction_band_eV": 1.09}, {"charges": "+1/0", "above_valence_band_eV": 1.76, "below_conduction_band_eV": 0.68}, {"charges": "0/-1", "above_valence_band_eV": 2.19, "below_conduction_band_eV": 0.25}], "capture_of_a_carrier": {"charge_before": -1, "captures": "hole", "zero_phonon_line_eV": 2.19, "relaxation_energy_eV": 0.32, "mean_phonon_energy_meV": 73, "huang_rhys_factor": 4.4, "classical_barrier_to_nonradiative_capture_eV": 2.75, "emission_peak_if_radiative_eV": 1.87, "emission_width_at_300_K_eV": 0.38}}}}, "agreement": "The functionals r²SCAN, HSE06 and DD-RSH-CAM agree that this defect can turn positive (a donor level) or negative (an acceptor level), but not on its charges: in r²SCAN and HSE06 it is stable at a charge of +4, +3, +2, +1, 0 and −1; in DD-RSH-CAM at +5, +4, +3, +2, +1, 0 and −1. A level counts here however deep it is, and needn't dope the crystal. Further charges may be stable in DD-RSH-CAM. Of the levels that can be compared, (+4/+3) differs most: r²SCAN, HSE06 and DD-RSH-CAM put it 10%, 5% and 13% of the way up their gaps, and differ by 8% of the gap. These results aren't independent: the hybrids start from r²SCAN's structures and spins, or from each other's, and try no other charge, and r²SCAN takes HSE06's band edges.", "formation_energy_from_the_elements_in_mid_gap": {"about": "The guest comes from its element at 0 K, and any atom that it replaces returns to its own, so no compound limits their chemical potentials. The Fermi level is in the middle of HSE06's gap, and each method has its own lowest charge there. The elements have r²SCAN's structures and magnetic orders in each method, but for weak moments and moves worth under 0.05 eV, and any change that r²SCAN found in a larger supercell is added in each. Unless it's noted otherwise, the r²SCAN and rev-vdW-DF2 values are VASP's, shifted by our DFT code's difference from it on single points in r²SCAN. The HSE06 value comes from the same code and supercells as its levels, with no dispersion forces. The rev-vdW-DF2 value comes from single points in VASP on r²SCAN's structures and spins, at each charge within 0.5 eV of the lowest in r²SCAN. HSE06's and rev-vdW-DF2's formation energies haven't been checked against measurements.", "r²SCAN": {"program": "VASP, shifted towards our DFT code", "charge": 2, "energy_eV": 8.99}, "HSE06": {"program": "our DFT code", "charge": 2, "energy_eV": 9.24, "by_charge_with_fermi_level_at_valence_band_top_eV": {"+4": 6.43, "+3": 6.54, "+2": 7.01, "+1": 8.21, "0": 9.79, "−1": 11.81}}, "rev-vdW-DF2": {"program": "VASP, shifted towards our DFT code", "charge": 2, "energy_eV": 8.94}, "agreement": {"on_the_sign": "they agree", "spread_eV": 0.3, "spread_as_percent_of_the_mean_size": 3}}, "explaining_quantities": {"about": "These are for the first supercell, and the charges that came out stable, except those whose energy is only an estimate. Each functional relaxes from the last one's structure, and stops once it's predicted to gain under 8 meV more (16 in r²SCAN, after its first step), so distances may be a few hundredths of an Å off its own minimum, or still the last one's. One k-point can split bonds that should be equal, by as much as 6% for a soft centre in a narrow gap, and so a splitting of that size doesn't show a real distortion. A guest's move off its site may be false too. Orbitals are Kohn–Sham ones at the supercell's one k-point, which misses the band edges, and count from that functional's own valence-band top with no correction for the cell's charge, so they aren't transition levels. The nearest atoms needn't all be bonded.", "host_band_edges_on_r²SCAN's_structure_with_the_mean_potentials_aligned": {"r²SCAN": {"valence_band_top_eV": 0.0, "conduction_band_bottom_eV": 1.72}, "HSE06": {"valence_band_top_eV": -0.49, "conduction_band_bottom_eV": 1.74}}, "host_static_permittivity_in_r²SCAN_principal_values": [9.9, 9.9, 9.9], "r²SCAN": {"moments_and_shares": "within VASP's atomic spheres", "nearest_atoms_of_the_replaced_atom_Å": {"Si": [1.89, 1.89, 1.89, 1.89]}, "by_charge": {"+4": {"nearest_atoms_Å": {"Si": [2.38, 2.38, 2.47, 2.48]}, "guest_off_its_site_Å": 0.15, "largest_move_of_a_host_atom_Å": 0.58, "the_cell's_moment_μB": 1, "moment_on_the_guest_μB": 0.2, "highest_filled_orbital": {"eV": 0.54, "percent_on_the_guest": 30}, "lowest_empty_orbital": {"eV": 1.1, "percent_on_the_guest": 29}}, "+3": {"is_settled": false, "nearest_atoms_Å": {"Si": [2.35, 2.37, 2.37, 2.47]}, "guest_off_its_site_Å": 0.13, "largest_move_of_a_host_atom_Å": 0.52, "the_cell's_moment_μB": 2, "moment_on_the_guest_μB": 0.43, "highest_filled_orbital": {"eV": 0.65, "percent_on_the_guest": 32}, "lowest_empty_orbital": {"eV": 1.24, "percent_on_the_guest": 31}}, "+2": {"is_settled": false, "nearest_atoms_Å": {"Si": [2.35, 2.35, 2.35, 2.36]}, "guest_off_its_site_Å": 0.0, "largest_move_of_a_host_atom_Å": 0.47, "the_cell's_moment_μB": 3, "moment_on_the_guest_μB": 0.65, "highest_filled_orbital": {"eV": 0.75, "percent_on_the_guest": 31}, "lowest_empty_orbital": {"eV": 1.39, "percent_on_the_guest": 31}}, "+1": {"is_settled": false, "nearest_atoms_Å": {"Si": [2.3, 2.31, 2.34, 2.34]}, "guest_off_its_site_Å": 0.05, "largest_move_of_a_host_atom_Å": 0.45, "the_cell's_moment_μB": 2, "moment_on_the_guest_μB": 0.45, "highest_filled_orbital": {"eV": 1.07, "percent_on_the_guest": 33}, "lowest_empty_orbital": {"eV": 1.63, "percent_on_the_guest": 34}}, "0": {"nearest_atoms_Å": {"Si": [2.29, 2.29, 2.29, 2.31]}, "guest_off_its_site_Å": 0.04, "largest_move_of_a_host_atom_Å": 0.42, "the_cell's_moment_μB": 1, "moment_on_the_guest_μB": 0.23, "highest_filled_orbital": {"eV": 1.28, "percent_on_the_guest": 35}, "lowest_empty_orbital": {"eV": 1.77, "percent_on_the_guest": 35}}, "-1": {"nearest_atoms_Å": {"Si": [2.25, 2.26, 2.27, 2.27]}, "guest_off_its_site_Å": 0.01, "largest_move_of_a_host_atom_Å": 0.38, "the_cell's_moment_μB": 0, "highest_filled_orbital": {"eV": 1.45, "percent_on_the_guest": 35}, "lowest_empty_orbital": {"eV": 2.47, "percent_on_the_guest": 12}}}}, "HSE06": {"moments_and_shares": "Hirshfeld's and Voronoi's, in our DFT code", "nearest_atoms_of_the_replaced_atom_Å": {"Si": [1.89, 1.89, 1.89, 1.89]}, "by_charge": {"+4": {"nearest_atoms_Å": {"Si": [2.39, 2.39, 2.5, 2.51]}, "guest_off_its_site_Å": 0.16, "largest_move_of_a_host_atom_Å": 0.59, "the_cell's_moment_μB": 1, "moment_on_the_guest_μB": 0.22, "highest_filled_orbital": {"eV": 0.76, "percent_on_the_guest": 18}, "lowest_empty_orbital": {"eV": 1.66, "percent_on_the_guest": 15}}, "+3": {"nearest_atoms_Å": {"Si": [2.36, 2.37, 2.38, 2.53]}, "guest_off_its_site_Å": 0.15, "largest_move_of_a_host_atom_Å": 0.53, "the_cell's_moment_μB": 2, "moment_on_the_guest_μB": 0.47, "highest_filled_orbital": {"eV": 0.81, "percent_on_the_guest": 20}, "lowest_empty_orbital": {"eV": 1.81, "percent_on_the_guest": 15}}, "+2": {"nearest_atoms_Å": {"Si": [2.35, 2.37, 2.37, 2.38]}, "guest_off_its_site_Å": 0.02, "largest_move_of_a_host_atom_Å": 0.48, "the_cell's_moment_μB": 3, "moment_on_the_guest_μB": 0.71, "highest_filled_orbital": {"eV": 0.9, "percent_on_the_guest": 19}, "lowest_empty_orbital": {"eV": 1.96, "percent_on_the_guest": 15}}, "+1": {"nearest_atoms_Å": {"Si": [2.3, 2.31, 2.35, 2.36]}, "guest_off_its_site_Å": 0.06, "largest_move_of_a_host_atom_Å": 0.45, "the_cell's_moment_μB": 2, "moment_on_the_guest_μB": 0.49, "highest_filled_orbital": {"eV": 1.22, "percent_on_the_guest": 19}, "lowest_empty_orbital": {"eV": 2.19, "percent_on_the_guest": 20}}, "0": {"nearest_atoms_Å": {"Si": [2.28, 2.29, 2.29, 2.34]}, "guest_off_its_site_Å": 0.06, "largest_move_of_a_host_atom_Å": 0.43, "the_cell's_moment_μB": 1, "moment_on_the_guest_μB": 0.25, "highest_filled_orbital": {"eV": 1.35, "percent_on_the_guest": 21}, "lowest_empty_orbital": {"eV": 2.35, "percent_on_the_guest": 19}}, "-1": {"nearest_atoms_Å": {"Si": [2.27, 2.27, 2.28, 2.28]}, "guest_off_its_site_Å": 0.01, "largest_move_of_a_host_atom_Å": 0.39, "the_cell's_moment_μB": 0, "highest_filled_orbital": {"eV": 1.53, "percent_on_the_guest": 20}, "lowest_empty_orbital": {"eV": 2.99, "percent_on_the_guest": 3}}}}, "DD-RSH-CAM": {"moments_and_shares": "Hirshfeld's and Voronoi's, in our DFT code", "nearest_atoms_of_the_replaced_atom_Å": {"Si": [1.89, 1.89, 1.89, 1.89]}, "by_charge": {"+5": {"nearest_atoms_Å": {"Si": [2.47, 2.47, 2.49, 2.52], "C": [2.98, 2.99, 3.05, 3.05, 3.06]}, "guest_off_its_site_Å": 0.13, "largest_move_of_a_host_atom_Å": 0.65, "the_cell's_moment_μB": 0, "highest_filled_orbital": {"eV": -0.48, "percent_on_the_guest": 1}, "lowest_empty_orbital": {"eV": 1.85, "percent_on_the_guest": 12}}, "+4": {"nearest_atoms_Å": {"Si": [2.4, 2.4, 2.51, 2.51]}, "guest_off_its_site_Å": 0.16, "largest_move_of_a_host_atom_Å": 0.61, "the_cell's_moment_μB": 1, "moment_on_the_guest_μB": 0.21, "highest_filled_orbital": {"eV": 0.8, "percent_on_the_guest": 17}, "lowest_empty_orbital": {"eV": 1.95, "percent_on_the_guest": 14}}, "+3": {"nearest_atoms_Å": {"Si": [2.36, 2.38, 2.38, 2.51]}, "guest_off_its_site_Å": 0.15, "largest_move_of_a_host_atom_Å": 0.53, "the_cell's_moment_μB": 2, "moment_on_the_guest_μB": 0.47, "highest_filled_orbital": {"eV": 0.82, "percent_on_the_guest": 20}, "lowest_empty_orbital": {"eV": 2.08, "percent_on_the_guest": 14}}, "+2": {"nearest_atoms_Å": {"Si": [2.36, 2.37, 2.37, 2.37]}, "guest_off_its_site_Å": 0.01, "largest_move_of_a_host_atom_Å": 0.48, "the_cell's_moment_μB": 3, "moment_on_the_guest_μB": 0.71, "highest_filled_orbital": {"eV": 0.9, "percent_on_the_guest": 19}, "lowest_empty_orbital": {"eV": 2.22, "percent_on_the_guest": 14}}, "+1": {"nearest_atoms_Å": {"Si": [2.32, 2.32, 2.36, 2.36]}, "guest_off_its_site_Å": 0.05, "largest_move_of_a_host_atom_Å": 0.46, "the_cell's_moment_μB": 2, "moment_on_the_guest_μB": 0.49, "highest_filled_orbital": {"eV": 1.26, "percent_on_the_guest": 18}, "lowest_empty_orbital": {"eV": 2.49, "percent_on_the_guest": 19}}, "0": {"nearest_atoms_Å": {"Si": [2.29, 2.3, 2.31, 2.34]}, "guest_off_its_site_Å": 0.06, "largest_move_of_a_host_atom_Å": 0.44, "the_cell's_moment_μB": 1, "moment_on_the_guest_μB": 0.25, "highest_filled_orbital": {"eV": 1.41, "percent_on_the_guest": 20}, "lowest_empty_orbital": {"eV": 2.65, "percent_on_the_guest": 19}}, "-1": {"nearest_atoms_Å": {"Si": [2.27, 2.27, 2.28, 2.28]}, "guest_off_its_site_Å": 0.01, "largest_move_of_a_host_atom_Å": 0.4, "the_cell's_moment_μB": 0, "highest_filled_orbital": {"eV": 1.56, "percent_on_the_guest": 20}, "lowest_empty_orbital": {"eV": 3.23, "percent_on_the_guest": 4}}}}}, "structure": {"host": {"relaxed_in": "r²SCAN", "relaxed_by": "our DFT code", "cell": {"a": 4.357}, "sites": [["Si", "4a", 0, 0, 0], ["C", "4c", 0.25, 0.25, 0.25]], "starting_structure": "a measured one from the Crystallography Open Database"}, "defect_in_r²SCAN": {"supercell_vectors_Å": [[0.0, -4.357, 8.713], [8.713, 0.0, 4.357], [-4.357, 8.713, 0.0]], "the_16_nearest_atoms_from_the_guest_by_charge_Å": {"+4": [["Si", -1.44, 1.23, 1.44], ["Si", 1.45, 1.23, -1.43], ["Si", -1.38, -1.53, -1.37], ["Si", 1.38, -1.54, 1.37], ["C", 0.0, 2.06, -2.21], ["C", 0.01, 2.06, 2.22], ["C", 2.22, 2.06, 0.02], ["C", -2.22, 2.07, 0.0], ["C", -2.19, -0.13, -2.19], ["C", 2.2, -0.14, 2.2], ["C", 2.27, -0.17, -2.25], ["C", -2.26, -0.17, 2.27], ["C", 0.02, -2.35, -2.19], ["C", -2.2, -2.35, 0.02], ["C", -0.02, -2.35, 2.21], ["C", 2.21, -2.36, -0.02]], "+3, not settled": [["Si", 1.29, -1.48, 1.29], ["Si", -1.51, 1.29, 1.28], ["Si", 1.29, 1.29, -1.51], ["Si", -1.44, -1.41, -1.43], ["C", -0.07, 2.12, 2.12], ["C", 2.13, 2.12, -0.08], ["C", 2.15, -0.08, 2.14], ["C", -0.09, -2.32, 2.17], ["C", 2.17, -0.09, -2.32], ["C", 2.17, -2.33, -0.09], ["C", -2.33, -0.08, 2.17], ["C", -2.33, 2.17, -0.09], ["C", -0.09, 2.17, -2.33], ["C", -0.07, -2.27, -2.26], ["C", -2.28, -2.26, -0.06], ["C", -2.29, -0.05, -2.29]], "+2, not settled": [["Si", -1.36, -1.35, -1.36], ["Si", -1.35, 1.36, 1.35], ["Si", 1.35, 1.36, -1.36], ["Si", 1.36, -1.36, 1.36], ["C", -2.23, 0.0, 2.23], ["C", 2.23, -0.01, -2.24], ["C", 0.01, 2.24, 2.23], ["C", 2.24, 2.23, 0.0], ["C", -2.24, -2.23, 0.01], ["C", 2.24, 0.01, 2.23], ["C", 0.0, -2.24, -2.23], ["C", -0.01, -2.24, 2.24], ["C", 2.23, -2.24, -0.01], ["C", -2.24, 2.24, -0.01], ["C", -0.01, 2.24, -2.25], ["C", -2.25, 0.01, -2.24]], "+1, not settled": [["Si", -1.37, 1.27, 1.35], ["Si", 1.37, 1.26, -1.37], ["Si", -1.34, -1.38, -1.33], ["Si", 1.34, -1.4, 1.32], ["C", 0.0, 2.19, 2.23], ["C", 2.25, 2.18, -0.01], ["C", 0.0, 2.19, -2.26], ["C", 2.24, -0.04, 2.22], ["C", -2.26, 2.2, -0.01], ["C", -2.24, -0.04, -2.24], ["C", -0.01, -2.28, 2.23], ["C", -0.01, -2.29, -2.23], ["C", -2.24, -2.28, 0.0], ["C", 2.24, -2.3, -0.02], ["C", -2.27, -0.06, 2.27], ["C", 2.27, -0.07, -2.28]], "0": [["Si", 1.31, -1.34, 1.32], ["Si", 1.29, 1.29, -1.39], ["Si", -1.38, 1.29, 1.3], ["Si", -1.37, -1.29, -1.35], ["C", 2.21, 2.21, -0.03], ["C", -0.02, 2.22, 2.2], ["C", -0.04, -2.25, -2.24], ["C", -2.26, -2.23, -0.02], ["C", 2.25, -0.01, 2.25], ["C", 2.23, -2.28, -0.02], ["C", -0.03, -2.28, 2.25], ["C", 2.23, -0.03, -2.3], ["C", -2.29, 2.25, -0.03], ["C", -2.29, -0.02, 2.25], ["C", -0.04, 2.24, -2.3], ["C", -2.3, 0.0, -2.29]], "-1": [["Si", -1.31, -1.29, -1.3], ["Si", 1.3, -1.3, 1.31], ["Si", -1.29, 1.34, 1.3], ["Si", 1.29, 1.33, -1.31], ["C", 2.23, 0.0, -2.25], ["C", -2.24, 0.02, 2.25], ["C", -2.26, -2.24, 0.01], ["C", -0.01, -2.26, -2.25], ["C", 2.26, -2.26, -0.01], ["C", -0.01, -2.25, 2.27], ["C", 2.27, 0.01, 2.26], ["C", 2.27, 2.27, 0.0], ["C", -2.27, 0.01, -2.26], ["C", 0.02, 2.29, 2.25], ["C", -2.26, 2.28, -0.01], ["C", -0.01, 2.28, -2.28]]}}}, "notes": {"on all the methods": ["Charges from +5 to −1 were calculated, in a supercell of 72 atoms whose images lie 9.7 Å apart. There, at one mean-value k-point, away from Γ, VASP relaxed 60 defect structures with PBEsol, and then, with r²SCAN, the best at each charge that the defect held. A relaxation stops, often at its first step in the second functional, once it is predicted to gain under 4 meV more in the first or 8 meV in the second (16 after its first step), and that gain is counted. One that runs out of steps may have up to 50 meV left. The size correction (after Kumagai and Oba) uses a static permittivity of 9.9. Of the structures in PBEsol, 36 began from random distortions, at charges of +5, +4, +3, +2, +1, 0 and −1. Where PBEsol left other forms near the best there, the lowest few were relaxed in r²SCAN too. That stage found no clearly lower state that is counted.", "Only the nearest neighbours are listed, so longer bonds may be left out.", "Every value leaves out spin–orbit coupling, which in r²SCAN hardly changes the host's gap.", "The host was relaxed with its symmetry kept. On a coarser k-mesh that both codes took, VASP's gap with the supercell's PAW files differs from our DFT code's in HSE06 by +0.004 eV (+0.2%), and in DD-RSH-CAM by +0.025 eV (+1.0%).", "DD-RSH-CAM's share of exact exchange comes from the electronic permittivity in r²SCAN, and wasn't made self-consistent. Fitted to the screening in the random-phase approximation on r²SCAN's bands, its inverse range is 1.45 Å⁻¹.", "The search can still miss a lower structure. In 91 settled defects of a random sample, twelve further random starting structures at each charge that they held lowered the least energy at some Fermi level by over 0.1 eV in 11, in r²SCAN's first supercell. The median of those falls was 0.4 eV (17% of the gap), and the largest 1.9 eV. Counting unstable charges too, 27 of 424 states fell by over 0.1 eV. This record's values include no such further random structures.", "To scale any error here, 0.1 eV is 4.5% of this crystal's gap in HSE06. The tests and other runs of ours that the methods' notes cite mostly used earlier builds of the programs."], "on r²SCAN": ["Aligned by the mean electrostatic potential, HSE06's valence-band top lies 0.49 eV below r²SCAN's, and its conduction-band bottom 0.01 eV above r²SCAN's, whose gap is 1.72 eV with the supercell's settings. Unless it is said below, a deep level stays put while those edges move, so its depth changes by that edge's shift.", "With r²SCAN, VASP also relaxed the states that are stable or nearly so in a larger supercell, of 144 atoms whose images lie 12.7 Å apart, and corrected them likewise. That changed their energies by −0.42 eV at +5, −0.24 eV at +4, −0.14 eV at +3, −0.17 eV at +2, −0.05 eV at +1, −0.03 eV at 0 and −0.11 eV at −1. The results include those changes, while the structures are the first cell's. Any other charge takes the change of the nearest one that was repeated. Counting from the valence-band top, the first cell alone gave (+4/+3) at 0.13 eV; (+3/+2) at 0.59 eV; (+2/+1) at 1.19 eV; (+1/0) at 1.73 eV. A still larger cell might move (+2/+1) and the formation energy by up to as much again, either way.", "At a charge of −1, it has 4 Si at 2.26 Å, where C had 4 Si at 1.89 Å. At a charge of 0, with one unpaired electron and 51% of the atoms' spin on one In and one Si, it has 4 Si at 2.29 to 2.31 Å, where C had 4 Si at 1.89 Å. At a charge of +1, with two unpaired electrons and 35% of the atoms' spin on one In, it has 4 Si at 2.30 to 2.34 Å, where C had 4 Si at 1.89 Å. At a charge of +2, with three unpaired electrons and 35% of the atoms' spin on one In, it has 4 Si at 2.35 Å, where C had 4 Si at 1.89 Å. At a charge of +3, with two unpaired electrons and 34% of the atoms' spin on one In, it has 4 Si at 2.35 to 2.47 Å, where C had 4 Si at 1.89 Å.", "The spin isn't settled, since in the first supercell, with no unpaired electrons the charge of +3 lies only about 0.10 eV higher than with two; and with one unpaired electron the charge of +2 lies only about 0.09 eV higher than with three; and with no unpaired electrons the charge of +1 lies only about 0.09 eV higher than with two. That near the valence-band top, and at so high a charge, (+4/+3) may not lie in the gap at all, given the error of the correction for the cell's size.", "The supercell's shape and volume were held, and the strain around this In reaches its images, so the formation energies may be too high or too low.", "At a charge of +5, where it isn't stable, the last carriers may be the band's own, which only so small a cell holds near the defect. The size correction reaches 6.1 eV in the first supercell, so the energy at a charge of +5, +4 and +3 is less sure. The level (+4/+3) lies inside r²SCAN's own valence band, and would leave the gap if it moved with that edge to HSE06's. The level (0/−1) lies so near the conduction-band bottom that the charge −1 may not be stable. Its structure at a charge of +4 isn't described here, and may differ by bonds that are broken or made.", "The chemical potentials rest on energies at 0 K in r²SCAN, by our DFT code, of the elements, the host and any competing phases, each relaxed within its symmetry and searched for lower magnetic states in small cells. Those phases were picked from lists of known and predicted crystals by earlier calculations and learned potentials' estimates, so one may have been missed. Unmeasured cells that seem to be only the host with a little of the guest weren't counted."], "on HSE06": ["Our DFT code then relaxed the perfect cell and ten of the defect's structures in HSE06, on the same lattice. The perfect cell's atoms hardly moved. The valence-band top is the perfect cell's highest level, moved by HSE06's step from its k-point to the true top, and the gap of 2.2 eV is HSE06's by our DFT code.", "At each structure's end our DFT code searched for a lower electronic state, with the net spin free. The atoms were held in that search, so it can miss a state that is lower only once they have moved. For the states that count it found none more than 0.03 eV lower.", "With r²SCAN, VASP also relaxed the states that are stable or nearly so in a larger supercell, of 144 atoms whose images lie 12.7 Å apart, and corrected them likewise. That changed their energies by −0.42 eV at +5, −0.24 eV at +4, −0.14 eV at +3, −0.17 eV at +2, −0.05 eV at +1, −0.03 eV at 0 and −0.11 eV at −1. HSE06 wasn't run in that cell, and its energies at those charges are given the same changes. A still larger cell might move a level by up to as much again, either way. Any other charge takes the change of the nearest one that was repeated.", "As the Fermi level rises through the gap, the defect's charge goes from +4 to +3, then +2, then +1, then 0, then −1. (+4/+3) lies 0.12 eV above the valence-band top and 2.11 eV below the conduction-band bottom. (+3/+2) lies 0.46 eV above the valence-band top and 1.76 eV below the conduction-band bottom. (+2/+1) lies 1.20 eV above the valence-band top and 1.03 eV below the conduction-band bottom. (+1/0) lies 1.59 eV above the valence-band top and 0.64 eV below the conduction-band bottom. (0/−1) lies 2.02 eV above the valence-band top and 0.21 eV below the conduction-band bottom.", "Counting from the valence-band top, the study from r²SCAN's energies, in the same gap, has (+4/+3) at 0.23 eV; (+3/+2) at 0.56 eV; (+2/+1) at 1.32 eV; (+1/0) at 1.75 eV; (0/−1) at 2.19 eV.", "At a charge of −1, it has 4 Si at 2.27 Å, where C had 4 Si at 1.89 Å. At a charge of 0, with one unpaired electron and 43% of the atoms' spin on one In and one Si, it has 4 Si at 2.28 to 2.34 Å, where C had 4 Si at 1.89 Å. At a charge of +1, with two unpaired electrons and 46% of the atoms' spin on one In and two Si, it has 4 Si at 2.30 to 2.36 Å, where C had 4 Si at 1.89 Å. At a charge of +2, with three unpaired electrons, it has 4 Si at 2.37 Å, where C had 4 Si at 1.89 Å. At a charge of +3, with two unpaired electrons and 33% of the atoms' spin on one In and one Si, it has 4 Si at 2.36 to 2.53 Å, where C had 4 Si at 1.89 Å.", "The defect's own relaxation in HSE06 gained 0.02 eV at +5, 0.02 eV at +4, 0.01 eV at +3, 0.00 eV at +2, 0.00 eV at +1, 0.01 eV at 0 and 0.01 eV at −1.", "At a charge of −1 the defect can capture a hole from the valence-band top, which frees 2.02 eV. The atoms then move, by 1.0 amu^½ Å in mass-weighted distance, and give 0.32 eV to phonons, so the emission peaks at 1.70 eV. Of that relaxation, 0.10 eV is the correction for the cell's size, mostly for the ions' polarisation beyond it. The motion and its forces are only those within the cell. By the forces that set off that motion, the phonons' mean energy is 75 meV, and so the Huang–Rhys factor is 4.2. That makes the band 0.37 eV wide at half its height in the cold, and 0.39 eV at 300 K. The two states' parabolas cross 2.3 eV up, which is the classical barrier to capture without light. Any error in HSE06's gap passes into these energies. Stiff modes rule the phonons' mean energy, so the Huang–Rhys factor is a lower bound. This hybrid's light, as it's calculated here, wasn't checked against measurement.", "That near the valence-band top, and at so high a charge, (+4/+3) may not lie in the gap at all, given the error of the correction for the cell's size."], "on DD-RSH-CAM": ["Our DFT code then relaxed the perfect cell and ten of the defect's structures in DD-RSH-CAM, on the same lattice. The perfect cell's atoms hardly moved. The valence-band top is the perfect cell's highest level, moved by DD-RSH-CAM's step from its k-point to the true top, and the gap of 2.4 eV is DD-RSH-CAM's by our DFT code. DD-RSH-CAM's share of exact exchange falls from 100% at short range to 15% at long range, which is the inverse of the crystal's electronic permittivity, and is half way between at 0.3 Å.", "At each structure's end our DFT code searched for a lower electronic state, with the net spin free. The atoms were held in that search, so it can miss a state that is lower only once they have moved. For the states that count it found none more than 0.03 eV lower.", "With r²SCAN, VASP also relaxed the states that are stable or nearly so in a larger supercell, of 144 atoms whose images lie 12.7 Å apart, and corrected them likewise. That changed their energies by −0.42 eV at +5, −0.24 eV at +4, −0.14 eV at +3, −0.17 eV at +2, −0.05 eV at +1, −0.03 eV at 0 and −0.11 eV at −1. DD-RSH-CAM wasn't run in that cell, and its energies at those charges are given the same changes. A still larger cell might move a level by up to as much again, either way. Any other charge takes the change of the nearest one that was repeated.", "As the Fermi level rises through the gap, the defect's charge goes from +5 to +4, then +3, then +2, then +1, then 0, then −1. (+5/+4) lies 0.06 eV above the valence-band top and 2.38 eV below the conduction-band bottom. (+4/+3) lies 0.32 eV above the valence-band top and 2.12 eV below the conduction-band bottom. (+3/+2) lies 0.64 eV above the valence-band top and 1.80 eV below the conduction-band bottom. (+2/+1) lies 1.36 eV above the valence-band top and 1.09 eV below the conduction-band bottom. (+1/0) lies 1.76 eV above the valence-band top and 0.68 eV below the conduction-band bottom. (0/−1) lies 2.19 eV above the valence-band top and 0.25 eV below the conduction-band bottom.", "Counting from the valence-band top, the study from r²SCAN's energies, in HSE06's gap of 2.2 eV, has (+4/+3) at 0.23 eV; (+3/+2) at 0.56 eV; (+2/+1) at 1.32 eV; (+1/0) at 1.75 eV; (0/−1) at 2.19 eV. That puts (+4/+3) 2.00 eV, (+3/+2) 1.67 eV, (+2/+1) 0.91 eV, (+1/0) 0.48 eV and (0/−1) 0.03 eV below HSE06's conduction-band bottom.", "At a charge of −1, it has 4 Si at 2.28 Å, where C had 4 Si at 1.89 Å. At a charge of 0, with one unpaired electron and 43% of the atoms' spin on one In and one Si, it has 4 Si at 2.29 to 2.34 Å, where C had 4 Si at 1.89 Å. At a charge of +1, with two unpaired electrons and 46% of the atoms' spin on one In and two Si, it has 4 Si at 2.32 to 2.36 Å, where C had 4 Si at 1.89 Å. At a charge of +2, with three unpaired electrons, it has 4 Si at 2.36 Å, where C had 4 Si at 1.89 Å. At a charge of +3, with two unpaired electrons and 33% of the atoms' spin on one In and one Si, it has 4 Si at 2.36 to 2.51 Å, where C had 4 Si at 1.89 Å.", "The defect's own relaxation in DD-RSH-CAM gained 0.02 eV at +5, 0.02 eV at +4, 0.02 eV at +3, 0.01 eV at +2, 0.01 eV at +1, 0.02 eV at 0 and 0.02 eV at −1.", "At a charge of −1 the defect can capture a hole from the valence-band top, which frees 2.19 eV. The atoms then move, by 1.0 amu^½ Å in mass-weighted distance, and give 0.32 eV to phonons, so the emission peaks at 1.87 eV. Of that relaxation, 0.10 eV is the correction for the cell's size, mostly for the ions' polarisation beyond it. The motion and its forces are only those within the cell. By the forces that set off that motion, the phonons' mean energy is 73 meV, and so the Huang–Rhys factor is 4.4. That makes the band 0.36 eV wide at half its height in the cold, and 0.38 eV at 300 K. The two states' parabolas cross 2.7 eV up, which is the classical barrier to capture without light. Any error in DD-RSH-CAM's gap passes into these energies. Stiff modes rule the phonons' mean energy, so the Huang–Rhys factor is a lower bound. This hybrid's light, as it's calculated here, wasn't checked against measurement.", "That near the valence-band top, and at so high a charge, (+5/+4) may not lie in the gap at all, given the error of the correction for the cell's size. At a charge of +5 the correction for the cell's size is 4.5 eV. It takes the charge as a point, and hasn't been tested here at so high a charge, so what rests on that state is less sure than usual.", "No charge more positive than +5 was calculated, though it may reach one, so a level may be missing, and the formation energy too high."]}, "run_times": ["HSE06 single point, with a search for lower states, in our DFT code (72 atoms): 85 s on 8 vCPUs (AMD EPYC).", "HSE06 relaxation, with a search for lower states, in our DFT code, 3 runs (72 atoms): 34 to 341 s each on 8 vCPUs (AMD EPYC, Intel Xeon).", "HSE06 band edges of the host in our DFT code (2 atoms): 5 s on 16 vCPUs (AMD EPYC).", "HSE06 relaxation, with a search for lower states, in our DFT code, 8 runs (72 atoms): 11 to 30 s each on one H200.", "DD-RSH-CAM single point, with a search for lower states, in our DFT code (72 atoms): 107 s on 8 vCPUs (AMD EPYC).", "DD-RSH-CAM relaxation, with a search for lower states, in our DFT code, 2 runs (72 atoms): 48 to 274 s each on 8 vCPUs (AMD EPYC, Intel Xeon).", "DD-RSH-CAM band edges of the host in our DFT code (2 atoms): 7 s on 16 vCPUs (AMD EPYC).", "DD-RSH-CAM relaxation, with a search for lower states, in our DFT code, 9 runs (72 atoms): 17 to 48 s each on one H200.", "HSE06 single point, with a search for lower states, in our DFT code (72 atoms): 16 s on one H200.", "DD-RSH-CAM single point, with a search for lower states, in our DFT code (72 atoms): 25 s on one H200.", "HSE06 single point of a reference in our DFT code, 2 runs (1 to 4 atoms): 16 to 20 s each on 8 vCPUs (AMD EPYC).", "r²SCAN single point, with a search for lower states, in our DFT code, 7 runs (72 atoms): 28 to 84 s each on 8 vCPUs (AMD EPYC, Intel Xeon).", "r²SCAN single point of a reference in our DFT code, 2 runs (1 to 4 atoms): 3 to 4 s each on 8 vCPUs (AMD EPYC).", "G₀W₀ of the host in our DFT code (2 atoms): 5 s on 16 vCPUs (AMD EPYC).", "G₀W₀ of a doped supercell in our DFT code (72 atoms): 32 s on 16 vCPUs (Intel Xeon)."]}